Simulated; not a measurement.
{"formula": "LaCoGe3", "space_group": "I4mm", "property": "formation and cohesive energy", "units": {"formation energy": "eV per atom", "cohesive energy": "eV per atom"}, "notes": ["The measured volume is a single paper's, mostly at room temperature, and other papers' can differ from it by 1 or 2%.", "These energies are for 0 K, without zero-point motion, and without spin–orbit coupling unless their method names it.", "The starting structure is a measured one from the Crystallography Open Database, with 5 atoms in the primitive cell.", "Each ground state has the lowest of a few collinear magnetic orders, which needn't be the real crystal's.", "A method without structure_from relaxed the crystal itself. Its time sums all of its runs on this crystal, with any search of magnetic orders. A method with structure_from starts from that ground state, whose runs its time leaves out, and so does one with relaxed_again_from, which then relaxes the crystal by its own method. Runs on elements and free atoms, which many crystals share, are mostly left out too. Machines differ, so like runs' times can differ severalfold. K-points are counted before symmetry."], "calculated": {"the local density approximation": [{"method": "LDA", "program": "our DFT code", "notes": ["Its PAW files were made for PBE, and in tests two programs' LDA formation energies typically differed by 0.01 eV per atom, and by 0.02 in oxides."], "values": {"formation energy": -0.702}, "volume_above_measured_percent": -5.5, "magnetic_order": "none", "vCPU_hours": 0.36, "longest_run": "Our DFT code, LDA single point (10 atoms, 256 k-points, spin-polarised, light settings): 73 s on 4 vCPUs (Intel Xeon)"}], "GGAs": [{"method": "AM05", "program": "VASP 6.6.1", "values": {"formation energy": -0.678}, "volume_above_measured_percent": -3.4, "magnetic_order": "none"}, {"method": "BLYP", "program": "our DFT code", "values": {"formation energy": -0.476}, "volume_above_measured_percent": 8.4, "magnetic_order": "none", "vCPU_hours": 0.36, "longest_run": "Our DFT code, BLYP single point (10 atoms, 216 k-points, spin-polarised, light settings): 44 s on 4 vCPUs (Intel Xeon)"}, {"method": "PBE", "program": "our DFT code", "values": {"formation energy": -0.613}, "volume_above_measured_percent": 1.4, "magnetic_order": "none", "vCPU_hours": 0.33, "longest_run": "Our DFT code, PBE single point (10 atoms, 256 k-points, spin-polarised, light settings): 56 s on 4 vCPUs (AMD EPYC)"}, {"method": "PBEsol", "program": "our DFT code", "values": {"formation energy": -0.686}, "volume_above_measured_percent": -3.0, "magnetic_order": "none", "vCPU_hours": 0.33, "longest_run": "Our DFT code, PBEsol single point (10 atoms, 256 k-points, spin-polarised, light settings): 55 s on 4 vCPUs (AMD EPYC)"}, {"method": "revPBE", "program": "our DFT code", "values": {"formation energy": -0.585}, "volume_above_measured_percent": 3.2, "magnetic_order": "none", "vCPU_hours": 0.39, "longest_run": "Our DFT code, revPBE single point (10 atoms, 256 k-points, spin-polarised, light settings): 68 s on 4 vCPUs (Intel Xeon)"}, {"method": "RPBE", "program": "our DFT code", "values": {"formation energy": -0.573}, "volume_above_measured_percent": 3.9, "magnetic_order": "none", "vCPU_hours": 0.39, "longest_run": "Our DFT code, RPBE single point (10 atoms, 256 k-points, spin-polarised, light settings): 84 s on 4 vCPUs (Intel Xeon)"}], "GGAs with dispersion forces": [{"method": "BEEF-vdW", "program": "VASP 6.6.1", "values": {"formation energy": -0.557}, "volume_above_measured_percent": 2.6, "magnetic_order": "none"}, {"method": "optB86b-vdW", "program": "VASP 6.6.1", "values": {"formation energy": -0.649}, "volume_above_measured_percent": -0.7, "magnetic_order": "none"}, {"method": "optB88-vdW", "program": "VASP 6.6.1", "values": {"formation energy": -0.609}, "volume_above_measured_percent": 1.5, "magnetic_order": "none"}, {"method": "PBE+D3", "program": "our DFT code", "values": {"formation energy": -0.681}, "volume_above_measured_percent": -2.2, "magnetic_order": "none", "vCPU_hours": 0.34, "longest_run": "Our DFT code, PBE+D3 single point (10 atoms, 216 k-points, spin-polarised, light settings): 48 s on 4 vCPUs (Intel Xeon)"}, {"method": "rev-vdW-DF2", "program": "VASP 6.6.1", "values": {"formation energy": -0.638}, "volume_above_measured_percent": -0.3, "magnetic_order": "none"}, {"method": "revPBE+D3", "program": "our DFT code", "values": {"formation energy": -0.707}, "volume_above_measured_percent": -3.6, "magnetic_order": "none", "vCPU_hours": 0.31, "longest_run": "Our DFT code, revPBE+D3 single point (10 atoms, 256 k-points, spin-polarised, light settings): 64 s on 4 vCPUs (Intel Xeon)"}, {"method": "rVV10", "program": "VASP 6.6.1", "values": {"formation energy": -0.551}, "volume_above_measured_percent": 4.7, "magnetic_order": "none"}, {"method": "vdW-DF-cx", "program": "VASP 6.6.1", "values": {"formation energy": -0.679}, "volume_above_measured_percent": -2.5, "magnetic_order": "none"}, {"method": "vdW-DF2", "program": "VASP 6.6.1", "values": {"formation energy": -0.434}, "volume_above_measured_percent": 12.8, "magnetic_order": "none"}, {"method": "vdW-DF3-opt2", "program": "VASP 6.6.1", "values": {"formation energy": -0.643}, "volume_above_measured_percent": -0.7, "magnetic_order": "none"}], "meta-GGAs": [{"method": "LAK", "program": "VASP 6.6.1", "values": {"formation energy": -0.376}, "volume_above_measured_percent": 3.4, "magnetic_order": "none", "notes_on_the_results": {"notes": ["Its formation energy is from double hcp La (space group P6_3/mmc, antiferromagnetic in LAK, unlike the real metal), ferromagnetic fcc Co (space group Fm-3m; LAK puts this form 66 meV per atom lower than hcp Co) and Ge (space group Fd-3m)."]}}, {"method": "MS2", "program": "VASP 6.6.1", "values": {"formation energy": -0.617}, "volume_above_measured_percent": -3.3, "magnetic_order": "none", "notes_on_the_results": {"notes": ["Its formation energy is from double hcp La (space group P6_3/mmc), ferromagnetic fcc Co (space group Fm-3m, not its usual form) and Ge (space group Fd-3m)."]}}, {"method": "revTPSS", "program": "VASP 6.6.1", "notes": ["In our tests this functional took one or more elements, which it isn't run on, to energies that seem too low by over 0.1 eV per atom. A compound could do the same."], "values": {"formation energy": -0.705}, "volume_above_measured_percent": -3.0, "magnetic_order": "none"}, {"method": "r²SCAN", "program": "our DFT code", "values": {"formation energy": -0.569, "cohesive energy": 4.63}, "volume_above_measured_percent": -0.5, "magnetic_order": "none", "vCPU_hours": 0.29, "longest_run": "Our DFT code, r²SCAN single point (10 atoms, 216 k-points, spin-polarised, light settings): 30 s on 4 vCPUs (AMD EPYC)", "notes_on_the_results": {"notes": ["Its formation energy is from double hcp La (space group P6_3/mmc), ferromagnetic fcc Co (space group Fm-3m, lower in r²SCAN than its usual form) and Ge (space group Fd-3m)."]}}, {"method": "r²SCAN", "program": "VASP 6.6.1", "values": {"formation energy": -0.572, "cohesive energy": 4.62}, "volume_above_measured_percent": -0.5, "magnetic_order": "none", "notes_on_the_results": {"notes": ["Its formation energy is from double hcp La (space group P6_3/mmc), ferromagnetic fcc Co (space group Fm-3m, lower in r²SCAN than its usual form) and Ge (space group Fd-3m)."]}}, {"method": "r²SCAN+D3", "program": "our DFT code", "values": {"formation energy": -0.602}, "volume_above_measured_percent": -2.2, "magnetic_order": "none", "vCPU_hours": 0.38, "longest_run": "Our DFT code, r²SCAN+D3 single point (10 atoms, 216 k-points, spin-polarised, light settings): 47 s on 4 vCPUs (AMD EPYC)"}, {"method": "r²SCAN+D4", "program": "our DFT code", "values": {"formation energy": -0.586}, "volume_above_measured_percent": -1.5, "magnetic_order": "none", "vCPU_hours": 0.44, "longest_run": "Our DFT code, r²SCAN+D4 single point (10 atoms, 216 k-points, spin-polarised, light settings): 59 s on 4 vCPUs (Intel Xeon)"}, {"method": "r²SCAN+rVV10", "program": "our DFT code", "values": {"formation energy": -0.599, "cohesive energy": 4.88}, "volume_above_measured_percent": -1.6, "magnetic_order": "none", "vCPU_hours": 0.24, "longest_run": "Our DFT code, r²SCAN+rVV10 single point (10 atoms, 256 k-points, spin-polarised, light settings): 43 s on 4 vCPUs (Intel Xeon Platinum 8488C)", "notes_on_the_results": {"notes": ["Its formation energy is from double hcp La (space group P6_3/mmc), ferromagnetic fcc Co (space group Fm-3m, lower in r²SCAN+rVV10 than its usual form) and Ge (space group Fd-3m)."]}}], "hybrid functionals": [{"method": "B3LYP", "program": "our DFT code", "values": {"formation energy": -0.404}, "volume_above_measured_percent": 3.6, "magnetic_order": "none", "vCPU_hours": 2.5, "longest_run": "Our DFT code, B3LYP single point (5 atoms, 147 k-points, spin-polarised): 2.6 min on 16 vCPUs (Intel Xeon)"}, {"method": "HSE06", "program": "our DFT code", "values": {"formation energy": -0.504}, "volume_above_measured_percent": -1.9, "magnetic_order": "none", "vCPU_hours": 2.2, "longest_run": "Our DFT code, HSE06 relaxation (5 atoms, 147 k-points, 5 steps): 2.8 min on 16 vCPUs (Intel Xeon)"}, {"method": "HSE06+D3", "program": "our DFT code", "values": {"formation energy": -0.621}, "volume_above_measured_percent": -6.5, "magnetic_order": "none", "vCPU_hours": 12, "longest_run": "Our DFT code, HSE06+D3 relaxation (5 atoms, 147 k-points, 6 steps): 40 min on 16 vCPUs (AMD EPYC)"}, {"method": "HSEsol", "program": "our DFT code", "values": {"formation energy": -0.565}, "volume_above_measured_percent": -4.6, "magnetic_order": "none", "vCPU_hours": 4.9, "longest_run": "Our DFT code, HSEsol relaxation (5 atoms, 147 k-points, 6 steps): 13 min on 16 vCPUs (AMD EPYC)"}, {"method": "PBE0", "program": "our DFT code", "values": {"formation energy": -0.505}, "volume_above_measured_percent": -2.1, "magnetic_order": "none", "vCPU_hours": 4.9, "longest_run": "Our DFT code, PBE0 relaxation (5 atoms, 147 k-points, 5 steps): 12 min on 16 vCPUs (AMD EPYC)"}, {"method": "r²SCAN0", "program": "our DFT code", "values": {"formation energy": -0.435}, "volume_above_measured_percent": -1.4, "magnetic_order": "ferromagnetic", "vCPU_hours": 18, "longest_run": "Our DFT code, r²SCAN0 relaxation (5 atoms, 147 k-points, spin-polarised, 6 steps): 52 min on 16 vCPUs (AMD EPYC)", "notes_on_the_results": {"notes": ["Its formation energy is from double hcp La (space group P6_3/mmc), hcp Co (space group P6_3/mmc, antiferromagnetic in the lowest state that our search found in r²SCAN0, unlike the real metal) and Ge (space group Fd-3m)."]}}, {"method": "r²SCANh", "program": "our DFT code", "values": {"formation energy": -0.523}, "volume_above_measured_percent": -1.7, "magnetic_order": "none", "vCPU_hours": 7.2, "longest_run": "Our DFT code, r²SCANh relaxation (5 atoms, 147 k-points, 5 steps): 21 min on 16 vCPUs (Intel Xeon)"}]}, "without_a_value": [{"methods": ["SCAN in VASP"], "why": "Our set-up doesn't run it."}, {"methods": ["PBE+U in our DFT code"], "why": "Our set-up doesn't run it: PBE+U's Hubbard U and elements' energies were fitted to oxides, and don't hold in an alloy."}, {"methods": ["OFR2 in VASP"], "why": "Our set-up doesn't run it."}]}